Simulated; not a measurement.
{"formula": "RbK2NaH4", "space_group": "Cmcm", "property": "spin–orbit splittings at the band edges", "method": {"name": "r²SCAN with spin–orbit coupling", "program": "dft", "known_error": "In our tests on 11 semiconductors with no atom heavier than tellurium, r²SCAN's split-off energies were typically 5% under the measured ones (in Carrier and Wei, arXiv:cond-mat/0403409), while its gaps are usually too narrow, and its spin splittings have had only one test against measurement (Sakano et al., arXiv:1205.3005)."}, "notes": ["The bands, and so the gap, were made self-consistent with spin–orbit coupling, with no atom moved.", "The crystal has an inversion, which with time reversal keeps every level twofold, so no band's spins are split.", "Coordinates of k are in the reciprocal axes of the conventional cell.", "The remaining notes are on the crystal's structure and ground state.", "The gap in r²SCAN is typically 20 to 30% too narrow, by our tests."], "structure": {"cell": {"a": 3.974, "b": 13.38, "c": 13.58}, "sites": [["Rb", "4c", 0, 0.1151, 0.25], ["K", "8f", 0, 0.3686, 0.04], ["Na", "4c", 0, 0.8473, 0.25], ["H", "4a", 0, 0, 0], ["H", "4c", 0, 0.4326, 0.25], ["H", "8f", 0, 0.2594, 0.6265]], "relaxed_in": "r²SCAN", "starting_structure": "a calculated one from the Alexandria database"}, "values": {"r²SCAN_gap_without_the_coupling_eV": 3.73, "r²SCAN_gap_with_the_coupling_eV": 3.73, "valence_top_at": "Γ", "conduction_bottom_at": "near k = (0.44, 1, 0)", "valence_spin_splitting_meV": 0, "valence_spin_splitting_coefficient_α_eV_Å": 0, "conduction_spin_splitting_meV": 0, "conduction_spin_splitting_coefficient_α_eV_Å": 0}, "ground_state": {"method": "r²SCAN", "program": "dft", "energy_above_hull_meV_per_atom": 33, "magnetic_order": "none"}, "notes_on_the_results": {"notes": ["Without the coupling, neither edge is a threefold level that lies clear of the other bands, so no split-off energy is given."]}, "run_times": {"this_property": ["r²SCAN+SOC single point with band energies (16 atoms, 24 k-points, with a search for the band edges over many further k-points): 9 s on 16 vCPUs (Intel Xeon)."]}}